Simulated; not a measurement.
{"formula": "Ba2Pt3AgBi4", "space_group": "P-4m2", "property": "orbital make-up of the electronic states", "method": {"name": "r²SCAN+rVV10, with Löwdin's projections of the states", "program": "our DFT code", "known_error": "In our tests on 61 crystals, our DFT code and VASP agreed within 0.05 eV on a centre and 1 point on a share nine times in ten, but another choice of orbitals often changes a share by 10 to 60% of itself, and typically moves a centre by 0.1 eV, or by 0.3 for an early metal's d and 0.7 for a metal's p."}, "notes": ["Our DFT code projects the states on free atoms' orbitals, made orthogonal by Löwdin's method, and our own script averages over energy, so counts and shares are approximate.", "A shell's centre is the mean energy of the middle 80% of its filled states, over all its element's atoms, and its marks are the means around their 10% and 90% points. Its count includes its share of the bonds, so a formally empty shell has one too.", "Energies are from the Fermi level, and states are counted down to −12 eV, or −17 for Ba 5p, Bi 6s and Bi 6p. A shell may have gaps between its marks, so its centre is a mean and needn't be a level. Weight in a distant band can pull a mark far out, and the centre too.", "Densities of states are of both spins, and are converged to about 5%, except beside narrow peaks and in dips. Those at the Fermi level are averaged over about 0.1 eV, so beside a steep edge they take in its tail.", "The rest of the states lies in shells that aren't named, such as most elements' outer s, or in no orbital, as between the atoms. Most metals' empty p shells aren't projected on, so their neighbours' counts and shares take in part of that weight.", "The empty d shell of Ba is projected on for the shares, and not for the counts.", "The d shell of Ba is wide enough to take in part of the neighbours' states, so its weight at the Fermi level can be too high.", "These states are calculated without spin–orbit coupling, which would split Ba 5p, Bi 6p and Pt 5d."], "values": {"filled_shells": {"Ba 5p": {"electrons_per_atom": 6.0, "centre_eV": -13.73, "lower_mark_eV": -13.9, "upper_mark_eV": -13.1}, "Pt 5d": {"electrons_per_atom": 9.2, "centre_eV": -3.04, "lower_mark_eV": -4.5, "upper_mark_eV": -1.4}, "Ag 4d": {"electrons_per_atom": 9.8, "centre_eV": -5.08, "lower_mark_eV": -5.5, "upper_mark_eV": -3.9}, "Bi 6s": {"electrons_per_atom": 1.8, "centre_eV": -11.17, "lower_mark_eV": -12.5, "upper_mark_eV": -5.4}, "Bi 6p": {"electrons_per_atom": 3.6, "centre_eV": -3.17, "lower_mark_eV": -5.8, "upper_mark_eV": -0.6}}, "states_at_the_fermi_level_per_eV_per_atom": 0.42, "mean_states_per_eV_per_atom_in_ranges_from_the_fermi_level": {"−1.5 to 0 eV": 0.57, "−0.3 to 0 eV": 0.43, "0 to 0.3 eV": 0.35, "0 to 1.5 eV": 0.31}, "shares_at_the_fermi_level_percent": {"Bi 6p": 45, "Pt 5d": 23, "Ba 5d": 16, "Bi 6s": 4, "Ag 4d": 1, "the rest": 10}, "states_at_the_fermi_level_per_eV_per_atom_of_its_element": {"Ba 5d": 0.34, "Pt 5d": 0.32, "Ag 4d": 0.061, "Bi 6s": 0.043, "Bi 6p": 0.48}}, "structure": {"cell": {"a": 4.912, "c": 10.988}, "sites": [["Ba", "2g", 0, 0.5, 0.2422], ["Pt", "1a", 0, 0, 0], ["Pt", "2g", 0, 0.5, 0.6202], ["Ag", "1b", 0.5, 0.5, 0], ["Bi", "1c", 0.5, 0.5, 0.5], ["Bi", "1d", 0, 0, 0.5], ["Bi", "2g", 0, 0.5, 0.869]], "relaxed_in": "r²SCAN+rVV10", "starting_structure": "a calculated one from the Alexandria database"}, "ground_state": {"method": "r²SCAN+rVV10", "program": "our DFT code", "energy_above_hull_meV_per_atom": 18, "magnetic_order": "none"}, "notes_on_the_results": {"notes": ["Within 1.5 eV of the Fermi level the density of states, per eV and atom and averaged over about 0.1 eV, is highest (0.66) at −0.70 eV. Within 1.5 eV of the Fermi level it is lowest (0.21) at +1.40 eV."]}, "run_times": {"this_property": ["Our DFT code, r²SCAN+rVV10 single point with density of states, 2 runs (10 atoms, 196 k-points, 1,176-point k-mesh for the density of states): 46 to 60 s each on 16 vCPUs (AMD EPYC).", "Of these, the runs added for the analysis of the shells (methods run: r²SCAN+rVV10) used 16 vCPU-minutes.", "Of these, the runs added for the analysis of the Fermi level (methods run: r²SCAN+rVV10) used 12 vCPU-minutes.", "A calculation may also rest on runs that weren't added for it."]}}